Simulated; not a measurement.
{"formula": "Cs2MnCl4F2", "space_group": "I4/mmm", "property": "refractive index and optical absorption", "method": {"name": "r²SCAN+U+rVV10 by independent particles, moved to HSE06's gap, without excitons, local fields, phonons or spin–orbit coupling", "program": "dft", "known_error": "We have no test on magnets, and in our tests on 54 other crystals with direct gaps over 1.2 eV, it missed the refractive index measured below the gap by 3% on average."}, "notes": ["In a magnet one shift for all transitions is crude, and those within an ion's own shell, which colour many such crystals, are missing.", "The onsets share the error of HSE06's gap. In our tests on 44 magnetic insulators of 3d metals, HSE06 missed the measured gap, mostly an edge of absorption, by 0.7 eV on average, and was usually too wide.", "The remaining notes are on the crystal's structure and ground state.", "In our tests on five chlorides and bromides, the gap in r²SCAN with a U was up to 1.5 eV too narrow. We have tested no fluoride, whose gap may be several eV too narrow.", "r²SCAN+U+rVV10 can choose the wrong magnetic order, or give one to a crystal that really has none."], "caution": "Some of these results are doubtful; see the notes after them.", "structure": {"cell": {"a": 6.778, "c": 10.309}, "sites": [["Cs", "4d", 0, 0.5, 0.25], ["Mn", "2a", 0, 0, 0], ["Cl", "8h", 0.2393, 0.2393, 0], ["F", "4e", 0, 0, 0.1757]], "relaxed_in": "r²SCAN+U+rVV10 (U = 1.7 eV on Mn)", "starting_structure": "a calculated one, made by putting other elements into a structure from the Materials Project or the Crystallography Open Database and relaxing it with the learned potential PET-OMat"}, "values": {"refractive_index_at_long_wavelengths": 1.84, "electronic_permittivity": 3.37, "refractive_index_at_589_nm": 1.98, "refractive_index_at_589_nm_by_polarisation": {"across c": 2.11, "along c": 1.7}, "birefringence_at_long_wavelengths": 0.231, "birefringence_at_589_nm": 0.401, "abbe_number": null, "onset_of_direct_absorption_at_1_per_μm_eV": 2.32, "onset_above_band_gap_eV": 0.17, "onset_of_direct_absorption_at_10_per_μm_eV": 2.73, "direct_absorption_at_589_nm_per_μm": 0, "efficiency_of_an_ideal_solar_cell_0.5_μm_thick_by_direct_absorption_percent": 14.9}, "ground_state": {"method": "r²SCAN+U+rVV10", "program": "dft", "energy_above_hull_meV_per_atom": 31, "magnetic_order": "antiferromagnetic"}, "notes_on_the_results": {"notes": ["Every transition is moved up by 0.90 eV, which makes the least direct gap 2.15 eV, as in HSE06. That is also its band gap.", "The transition across r²SCAN+U+rVV10's least direct gap is forbidden or nearly so: its Kane energy 2|p|²/m is under 0.01 eV. No transition at that point up to 3.0 eV higher has a mean Kane energy of 1 eV.", "Some polarisation reaches 1 per μm at 2.27 eV, and at 3.96 eV all of them do, a spread of 1.70 eV. By axis, it is first reached at 2.27 eV across c and 3.96 eV along c.", "Up to 9 eV, the mean ε₂, smoothed by 0.1 eV, has 8 peaks, of which the lowest in energy and the most prominent are 1.9 at 2.8 eV, 3.1 at 4.0 eV, 2.5 at 6.5 eV and 1.4 at 7.4 eV.", "The mean index rises by 0.1949 from 656 to 486 nm, for an Abbe number of 5.0, which doesn't count, since the crystal absorbs at or near those wavelengths.", "Sunlight (AM1.5G) offers 11.5 mA/cm² above the band gap of 2.15 eV, of which a film 500 nm thick on a mirror, with no reflection at its front, absorbs 8.8. With only the radiative loss of a perfect absorber with that gap, a film's efficiency would be 14.9%.", "The order of its spins splits polarisations that the given structure makes alike, so the spread of the onsets is unsure, and the birefringence may owe something to that order.", "The remaining notes are on the crystal's structure and ground state.", "The crystal's relaxation began in space group Fmmm with 9 atoms in the primitive cell, and ended within 0.03 Å of the higher symmetry of space group I4/mmm."]}, "run_times": {"this_property": ["HSE06 single point with band energies (18 atoms, 3×3×3 k-mesh, bands at 5 k-points, spin-polarised): 52 s on 16 vCPUs (AMD EPYC).", "r²SCAN+U+rVV10 single point with independent-particle optics (18 atoms, 96 k-points, 48-point k-mesh for the optics, 171 bands, k·p interpolation between the k-points, spin-polarised): 38 s on 16 vCPUs (AMD EPYC).", "r²SCAN+U+rVV10 single point with independent-particle optics (18 atoms, 96 k-points, 1 k-point for the optics, 38 empty bands, spin-polarised): 33 s on 16 vCPUs (AMD EPYC).", "Together these used 33 vCPU-minutes."]}}